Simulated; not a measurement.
{"formula": "RuSe2", "space_group": "Pa-3", "property": "Seebeck coefficient against doping and temperature", "of": {"carriers": "holes"}, "method": {"name": "Boltzmann equation at a constant relaxation time, on HSE06's bands with spin–orbit coupling", "program": "The DFT code and BoltzTraP2 26.3.1", "known_error": "In our tests on 16 doped crystals with gaps under 1 eV in r²SCAN, it missed 66 measured coefficients by 20 μV/K in the median, and nine in ten by under 70. Our tests had bands that were fitted to HSE06's levels at fewer k-points."}, "notes": ["Each mass is that of one parabolic band with as many holes and the same conductivity or Seebeck coefficient. Those are of the holes alone, and count the undoped crystal's own among them.", "While one sign of carrier conducts, the coefficient depends on how the relaxation time changes with energy, and not on its length. The second set of values has scattering in proportion to the density of states, which in doped crystals missed measurements by more, nearly always falling short, and sometimes had the wrong sign.", "Doping only moves the Fermi level in the static crystal's bands, which is crude at 10²¹ per cm³. Phonon drag and polarons are left out, and whether the crystal can be so doped or so heated isn't calculated."], "caution": "Some of these results are doubtful; see the notes after them.", "values": {"net_doping_per_cm3": [1e+18, 1e+19, 1e+20, 1e+21], "seebeck_coefficient_microvolt_per_K": {"300 K": [793, 595, 399, 218], "600 K": [882, 684, 486, 290], "900 K": [646, 714, 519, 321]}, "seebeck_coefficient_with_scattering_by_density_of_states_microvolt_per_K": {"300 K": [692, 494, 299, 136], "600 K": [834, 642, 445, 259], "900 K": [-737, 362, 504, 314]}, "conductivity_over_relaxation_time_1e18_per_ohm_m_s": {"300 K": [0.009, 0.09, 0.88, 8.0], "600 K": [0.0069, 0.069, 0.69, 6.7], "900 K": [0.0074, 0.062, 0.62, 6.1]}, "undoped_seebeck_coefficient_microvolt_per_K": {"900 K": -538}, "undoped_seebeck_coefficient_with_scattering_by_density_of_states_microvolt_per_K": {"900 K": -623}, "undoped_conductivity_over_relaxation_time_1e18_per_ohm_m_s": {"900 K": 0.0099}, "undoped_carriers_of_each_sign_per_cm3": {"900 K": 1.3e+17}, "fermi_level_below_the_valence_band_top_eV": {"300 K": [-0.17, -0.11, -0.05, 0.02], "600 K": [-0.41, -0.29, -0.17, -0.04], "900 K": [-0.66, -0.48, -0.3, -0.12]}, "conductivity_mass_in_electron_masses": {"300 K": [3.1, 3.1, 3.2, 3.5], "600 K": [4.1, 4.1, 4.1, 4.2], "900 K": [4.5, 4.5, 4.5, 4.6]}, "seebeck_mass_in_electron_masses": {"300 K": [10, 10, 10, 11], "600 K": [10, 10, 10, 10], "900 K": [8.8, 8.8, 8.7, 8.6]}, "highest_power_factor_over_relaxation_time_1e10_W_per_m_K2_s": {"300 K": 38, "600 K": 57, "900 K": 63}, "doping_at_that_power_factor_per_cm3": {"300 K": 1e+21, "600 K": 1e+21, "900 K": 1e+21}, "seebeck_coefficient_at_that_power_factor_microvolt_per_K": {"300 K": 218, "600 K": 290, "900 K": 321}, "gap_of_these_bands_eV": 1.24}, "structure": {"cell": {"a": 5.971}, "sites": [["Ru", "4a", 0, 0, 0], ["Se", "8c", 0.3803, 0.3803, 0.3803]], "relaxed_in": "r²SCAN", "starting_structure": "a measured one from the Crystallography Open Database"}, "ground_state": {"method": "r²SCAN", "program": "dft", "energy_above_hull_meV_per_atom": 0, "magnetic_order": "none"}, "notes_on_the_results": {"notes": ["HSE06's levels were calculated at every k-point. A rough fit to them, from r²SCAN's bands, served only to choose the first of those k-points.", "The bands have a gap of 1.24 eV, against a gap of 0.49 eV in r²SCAN with spin–orbit coupling.", "Within 0.3 eV of their top, the valence bands have maxima at a point near k = (0.4, 0, 0) (6 valleys), at a point near k = (0.5, 0.17, 0.23) (12 valleys, 0.07 eV lower), at Γ (one valley, shared by 2 bands, 0.14 eV lower) and at a point near k = (0.42, 0, 0) (6 valleys, 0.15 eV lower). Here k is in the reciprocal axes of the conventional cell. Valleys with a barrier of under 15 meV between them count as one. Where two bands cross, the interpolation can make the crossing look like a valley.", "The sums count the calculated bands' states within 1.2 eV of the band edges, with BoltzTraP2's limit on the Fermi function's argument (fd._FD_XMAX) set to 60. For the second set, our script finds the mean squared velocity at each energy in bins of 0.005 meV, on up to eight randomly shifted k-meshes.", "BoltzTraP2 interpolated the bands from 117 k-points that symmetry leaves distinct, and misses further points near the edges by about 3 meV. As a check, the sums were repeated with those further points in the interpolation, with other random shifts. That changes the given tables of Seebeck coefficients and conductivities by 4% or less, with a coefficient's size taken as at least 86 μV/K and at most 500.", "The undoped crystal's own electrons and holes change the coefficient by 10 μV/K or more up to 10¹⁸ per cm³ at 900 K, and the second set's often at heavier doping and lower temperature too. Those values hang on the gap, and on giving electrons and holes the same relaxation time.", "The undoped values hang on the gap, and the coefficient above all on the assumption that electrons and holes have the same relaxation time. At 300 and 600 K so few carriers cross the gap that they aren't given.", "The highest power factor is sought among the dopings of 10¹⁷ to 10²¹ per cm³ that give the coefficient the carriers' own sign, and leave the Fermi level within 0.5 eV of the gap. At 300, 600 and 900 K it is still rising at one of those limits.", "The remaining notes are on the crystal's structure and ground state.", "At its size, the gap in r²SCAN is typically 20 to 40% too narrow, by our tests, and can be under half the real one."]}, "run_times": {"this_property": ["r²SCAN+SOC single point with band energies, 7 runs (12 atoms, 5×5×5 k-mesh): from 10 s (bands at 4 k-points) to 23 s (bands at 45 k-points) on 16 vCPUs (AMD EPYC), summing to 1.9 min.", "Gaussian-process model of a hybrid's correction to the bands, 4 runs: 1 to 2 s each on 4 vCPUs (AMD EPYC), summing to 6 s.", "HSE06+SOC single point with band energies, 12 runs (12 atoms, 3×3×3 k-mesh, light settings): from 68 s (bands at 6 k-points) to 11 min (bands at 40 k-points) on 32 vCPUs, summing to 32 min.", "BoltzTraP2, band interpolation and Boltzmann transport, 2 runs (12 atoms, 13 bands): 15 s (117 irreducible k-points) and 15 s (153 irreducible k-points) on 4 vCPUs (Intel Xeon).", "BoltzTraP2, band interpolation and search for valleys (12 atoms, 13 bands, 117 irreducible k-points): 2 s on 4 vCPUs (Intel Xeon).", "Together these used 18 vCPU-hours."]}}